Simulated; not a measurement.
{"material": "amorphous SiO₂/largely crystalline HfO₂ with an oxide layer of 75% Ti and 25% Nb", "family": "dipole layers between amorphous silica and largely crystalline hafnia", "design": {"dopant": "Ti", "codopant": "Nb", "share": 25}, "added_cations_1e14_per_cm2": {"Nb": 1.81, "Ti": 5.44}, "method": "Learned potentials made this structure. NEP89 quenched the two films, and PET-MAD relaxed them, and then, with every mass set to 25 u, melted the middle of the stack at 5000 K, held it at 3200 K for 4.5 ps, cooled it to 1400 K in 9 ps and then to 100 K, and relaxed it. r²SCAN at 500 eV (PAW, Γ point, dipole correction) then relaxed it for up to 12 steps, towards 0.12 eV/Å. Atoms tagged 0 stayed where the potentials put them, and those tagged 2 moved as one body. The undoped stacks' and crystalline oxides' values were calculated beforehand in the DFT code, with the same PAW files. A threshold shift is the vacuum step of a blank, which is the same stack with a layer of HfO₂, less this stack's.", "check_against_measurements": "This method missed its check: for six elements, differences between mean shifts were 0.32 V off, where 0.25 was allowed and predicting no change gives 0.44. That supports a large change's direction, and not its size. The other quantities are unchecked. No measured shift was compared for Nb. Measured with Ti alone, in other stacks: about +0.25 V for 1 nm of its oxide (Maeng et al., Applied Physics Letters 96, 082905, 2010).", "limits": "There is no silicon channel, gate metal or fixed charge, and the layer was put at the interface by hand. The potentials have no explicit long-range electrostatics. PET-MAD's energies favour large dipoles more than r²SCAN's do, so it probably exaggerates differences between layers. The slab's free faces can set its gap. The melt's height is fixed by an assumed volume for each oxide, which the added thickness mostly repeats.", "note": "This is one small glass. Its step scatters from glass to glass by 0.6 to 1.2 V, depending on the layer, so only the mean of many is a prediction. A state's shares are as the DFT code divides it among the atoms, and another division would give other shares.", "zero_of_the_shifts": "The blank only adds HfO₂ to HfO₂, which should shift nothing, yet its vacuum step lies 0.26 ± 0.05 V from that of the stack with no layer, for an unknown cause. So the zero of these shifts is unsure by about that much, and those from the blank were mostly more negative than the measured ones. This layer's mean shift is negative from the blank and positive from the stack with no layer, so the calculation doesn't show which way it moves a threshold.", "threshold_shift_of_all_cells_V": {"mean": -0.107, "standard_error": 0.066, "cells": 125, "mean_from_the_stack_with_no_layer": 0.155}, "r2SCAN": {"vacuum_step_hafnia_less_silica_eV": -2.631, "slab_gap_eV": 2.896, "highest_filled_state_shares": {"O": 0.96, "Si": 0.03, "Hf": 0.01, "Nb": 0.0, "Ti": 0.01}, "lowest_empty_state_shares": {"O": 0.22, "Si": 0.0, "Hf": 0.03, "Nb": 0.0, "Ti": 0.75}, "threshold_shift_V": 1.864, "largest_force_left_eV_per_angstrom": 0.116, "dopants": {"Nb": {"effective_coordination_number": 4.58, "oxygen_bond_angstrom": 1.9, "share_of_its_oxygens_on_Si": 0.4, "share_of_its_oxygens_on_Hf": 0.4}, "Ti": {"effective_coordination_number": 3.99, "oxygen_bond_angstrom": 1.827, "share_of_its_oxygens_on_Si": 0.36, "share_of_its_oxygens_on_Hf": 0.45}}, "Si_O_Si_bridges": 40, "oxygens_on_one_Si": 16, "O_O_bonds": 0}, "structure_from_the_learned_potentials": {"cell_angstrom": [10.5, 10.5, 29.0], "elements": "O Si Si O O Si Si O O Si O O O O O O Si Si O O O O O Si O O O O O Si O O Si Si Si O O O O O Si O Si O O Si O Si O O O O O O Si Si Si O Si O Si O O O O O Si Si Si O O O O O Hf O O O O O Hf O Hf O Hf O O O O Hf O O O O O Hf O Hf Hf O Hf O O Hf Hf O O O O Hf O O Hf O O Hf Hf O Hf Hf O Hf Hf O O O Hf O O O O Hf O Hf O O Hf Hf O O O O O O Nb O O O Ti Ti O O O O Nb O O Ti Ti Ti O O O O O O O O Ti", "tags": "1000100101101101111100110000111110100111001011001001100111001011001001112222122121212212112222211222212112121122122112121111112121122112221111111111111111111111111111111", "positions_angstrom": [[9.155, 3.894, 10.19], [0.858, 0.258, 6.463], [0.683, 7.931, 6.115], [0.767, 7.976, 7.746], [5.991, 6.45, 18.401], [5.648, 7.048, 6.37], [1.409, 3.101, 6.528], [4.436, 4.64, 16.576], [6.904, 7.275, 5.318], [1.968, 3.147, 12.252], [0.204, 9.676, 13.736], [8.52, 2.298, 7.991], [3.537, 2.711, 12.119], [4.65, 0.508, 11.088], [2.857, 6.079, 7.835], [3.852, 8.904, 9.847], [0.938, 5.358, 13.975], [4.278, 1.306, 12.47], [9.858, 6.597, 10.82], [1.496, 9.213, 10.311], [10.346, 3.455, 6.27], [1.143, 9.414, 5.581], [1.56, 5.24, 15.511], [9.134, 9.613, 13.361], [4.306, 6.373, 5.714], [8.108, 4.556, 6.769], [7.948, 8.412, 7.402], [8.141, 2.042, 5.518], [8.526, 0.601, 13.148], [8.044, 2.922, 9.462], [3.347, 0.534, 13.497], [0.702, 5.063, 9.186], [6.105, 7.07, 10.944], [8.178, 8.204, 5.782], [5.139, 9.62, 10.483], [1.36, 10.481, 7.986], [1.685, 6.778, 5.588], [1.346, 3.041, 10.756], [6.273, 9.722, 9.339], [2.546, 6.787, 10.381], [8.206, 0.493, 6.071], [6.148, 6.028, 7.518], [4.427, 3.445, 15.494], [6.993, 0.261, 7.166], [10.085, 4.454, 14.003], [2.705, 8.318, 10.849], [1.627, 2.932, 8.115], [8.802, 3.104, 6.594], [9.77, 8.973, 9.47], [5.395, 8.51, 7.099], [6.852, 3.969, 9.02], [0.73, 7.989, 16.471], [5.039, 6.422, 9.851], [9.749, 0.4, 6.585], [2.838, 5.842, 6.241], [1.745, 3.841, 9.432], [9.048, 8.018, 10.581], [5.116, 4.115, 14.179], [6.639, 9.308, 7.835], [1.596, 1.596, 5.895], [9.738, 5.365, 9.771], [2.412, 4.269, 5.956], [5.61, 8.499, 11.576], [7.584, 1.875, 10.593], [9.667, 7.594, 5.592], [8.064, 9.692, 5.076], [3.524, 5.968, 9.372], [0.899, 9.18, 8.836], [7.376, 5.182, 8.086], [7.51, 7.491, 10.251], [7.11, 6.144, 14.944], [3.265, 4.396, 9.644], [4.662, 6.551, 22.112], [4.332, 8.3, 23.923], [3.184, 10.051, 23.497], [7.141, 4.801, 23.877], [8.616, 8.221, 19.77], [9.585, 8.304, 23.92], [7.184, 10.054, 21.917], [6.547, 0.537, 18.025], [0.52, 1.301, 22.391], [3.021, 7.479, 15.194], [5.776, 4.8, 22.399], [1.091, 2.153, 13.165], [3.186, 3.051, 23.495], [1.889, 4.806, 23.873], [3.847, 2.802, 18.476], [7.19, 6.545, 21.915], [5.385, 2.198, 16.053], [7.592, 10.107, 19.667], [4.66, 3.051, 22.104], [4.658, 10.054, 22.113], [9.911, 6.555, 22.107], [1.887, 1.301, 23.863], [9.584, 4.806, 23.924], [2.327, 9.966, 19.829], [6.069, 8.486, 20.014], [8.44, 6.551, 23.5], [5.775, 1.303, 22.402], [9.582, 1.297, 23.919], [8.438, 3.052, 23.505], [0.702, 6.354, 18.321], [1.934, 3.055, 21.911], [2.299, 3.004, 19.871], [4.827, 4.734, 18.491], [7.19, 3.052, 21.919], [3.398, 1.2, 20.224], [9.91, 3.055, 22.115], [0.969, 2.989, 18.369], [10.218, 1.253, 18.587], [9.904, 10.051, 22.102], [7.143, 8.301, 23.869], [10.169, 4.551, 18.447], [1.934, 10.048, 21.91], [1.939, 6.551, 21.911], [7.539, 3.066, 19.854], [7.394, 6.62, 19.829], [4.329, 1.306, 23.923], [4.777, 8.187, 18.382], [3.186, 6.55, 23.498], [3.324, 4.857, 19.859], [1.843, 1.284, 14.767], [2.1, 6.53, 19.813], [5.803, 1.562, 13.022], [0.836, 4.744, 20.304], [1.043, 10.117, 18.29], [0.525, 4.805, 22.396], [6.104, 4.72, 20.3], [1.891, 8.303, 23.867], [8.678, 1.236, 20.132], [3.331, 6.721, 17.972], [8.438, 10.05, 23.499], [7.14, 1.305, 23.878], [10.246, 8.426, 18.226], [8.586, 7.408, 17.284], [4.331, 4.797, 23.918], [0.524, 8.305, 22.392], [5.772, 8.302, 22.399], [2.124, 9.92, 15.401], [6.057, 1.386, 20.271], [8.58, 4.964, 19.654], [8.849, 2.766, 18.241], [0.229, 1.962, 15.968], [3.368, 8.196, 19.981], [1.833, 8.578, 14.13], [0.861, 1.291, 20.274], [9.022, 10.122, 18.129], [3.993, 10.114, 18.384], [6.567, 4.961, 13.573], [4.764, 1.262, 18.874], [5.944, 8.446, 16.655], [8.909, 8.745, 12.023], [8.024, 2.507, 15.539], [3.014, 2.754, 15.296], [7.464, 7.727, 15.861], [9.577, 4.679, 16.603], [1.901, 4.674, 12.847], [2.013, 6.706, 16.471], [6.938, 2.041, 16.875], [9.67, 3.351, 15.412], [8.285, 8.898, 14.623], [0.759, 6.957, 13.738], [0.818, 8.293, 20.132], [8.677, 5.929, 8.684], [7.628, 3.629, 12.983], [6.343, 3.26, 18.218], [6.251, 6.005, 12.145], [2.764, 8.499, 12.448], [7.454, 1.898, 12.443]]}, "structure_after_r2SCAN": {"cell_angstrom": [10.5, 10.5, 29.0], "elements": "O Si Si O O Si Si O O Si O O O O O O Si Si O O O O O Si O O O O O Si O O Si Si Si O O O O O Si O Si O O Si O Si O O O O O O Si Si Si O Si O Si O O O O O Si Si Si O O O O O Hf O O O O O Hf O Hf O Hf O O O O Hf O O O O O Hf O Hf Hf O Hf O O Hf Hf O O O O Hf O O Hf O O Hf Hf O Hf Hf O Hf Hf O O O Hf O O O O Hf O Hf O O Hf Hf O O O O O O Nb O O O Ti Ti O O O O Nb O O Ti Ti Ti O O O O O O O O Ti", "tags": "1000100101101101111100110000111110100111001011001001100111001011001001112222122121212212112222211222212112121122122112121111112121122112221111111111111111111111111111111", "positions_angstrom": [[9.182, 3.881, 10.208], [0.858, 0.258, 6.463], [0.683, 7.931, 6.115], [0.767, 7.976, 7.746], [6.739, 6.293, 18.441], [5.648, 7.048, 6.37], [1.409, 3.101, 6.528], [5.075, 4.549, 16.685], [6.904, 7.275, 5.318], [2.39, 2.983, 12.224], [0.371, 9.339, 13.703], [8.52, 2.298, 7.991], [3.966, 2.626, 12.039], [5.088, 0.452, 11.229], [2.857, 6.079, 7.835], [3.923, 9.021, 9.941], [1.443, 5.09, 14.069], [4.834, 1.35, 12.539], [9.89, 6.6, 10.81], [1.526, 9.171, 10.298], [10.346, 3.455, 6.27], [1.143, 9.414, 5.581], [2.191, 5.05, 15.546], [9.344, 9.599, 13.261], [4.306, 6.373, 5.714], [8.108, 4.556, 6.769], [7.948, 8.412, 7.402], [8.141, 2.042, 5.518], [9.027, 0.669, 13.047], [8.069, 2.937, 9.44], [4.098, 0.634, 13.745], [0.773, 5.007, 9.318], [6.184, 6.972, 10.908], [8.178, 8.204, 5.782], [5.303, 9.543, 10.559], [1.36, 10.481, 7.986], [1.685, 6.778, 5.588], [1.6, 2.91, 10.803], [6.372, 9.644, 9.367], [2.644, 6.814, 10.392], [8.206, 0.493, 6.071], [6.148, 6.028, 7.518], [4.963, 3.38, 15.576], [6.993, 0.261, 7.166], [10.691, 4.042, 14.174], [2.77, 8.348, 10.858], [1.627, 2.932, 8.115], [8.802, 3.104, 6.594], [9.787, 8.99, 9.443], [5.395, 8.51, 7.099], [6.852, 3.969, 9.02], [1.376, 7.764, 16.327], [5.086, 6.389, 9.829], [9.749, 0.4, 6.585], [2.838, 5.842, 6.241], [1.823, 3.781, 9.464], [9.077, 8.008, 10.525], [5.528, 4.059, 14.217], [6.639, 9.308, 7.835], [1.596, 1.596, 5.895], [9.778, 5.348, 9.784], [2.412, 4.269, 5.956], [5.684, 8.358, 11.611], [7.719, 1.853, 10.575], [9.667, 7.594, 5.592], [8.064, 9.692, 5.076], [3.557, 5.959, 9.356], [0.899, 9.18, 8.836], [7.376, 5.182, 8.086], [7.557, 7.453, 10.199], [7.568, 6.127, 14.85], [3.329, 4.384, 9.629], [5.51, 6.39, 22.133], [5.18, 8.139, 23.944], [4.032, 9.889, 23.518], [7.989, 4.64, 23.898], [9.406, 8.004, 19.623], [10.433, 8.142, 23.941], [8.032, 9.893, 21.938], [7.243, 0.322, 18.052], [1.368, 1.14, 22.412], [3.516, 7.318, 14.99], [6.624, 4.639, 22.42], [1.679, 1.918, 13.22], [4.035, 2.889, 23.516], [2.737, 4.645, 23.894], [4.724, 2.599, 18.575], [8.038, 6.384, 21.936], [5.948, 2.107, 16.027], [8.416, 9.96, 19.642], [5.508, 2.89, 22.125], [5.506, 9.892, 22.134], [10.759, 6.393, 22.128], [2.735, 1.14, 23.884], [10.432, 4.645, 23.944], [3.056, 9.788, 19.85], [6.886, 8.308, 20.095], [9.288, 6.39, 23.521], [6.623, 1.142, 22.423], [10.43, 1.135, 23.94], [9.286, 2.891, 23.526], [1.399, 6.286, 18.36], [2.782, 2.894, 21.932], [3.121, 2.875, 19.888], [5.703, 4.508, 18.54], [8.038, 2.89, 21.94], [4.19, 1.017, 20.345], [10.758, 2.894, 22.136], [1.878, 2.925, 18.36], [11.1, 1.107, 18.42], [10.752, 9.89, 22.123], [7.991, 8.139, 23.89], [10.996, 4.43, 18.512], [2.782, 9.887, 21.931], [2.787, 6.389, 21.932], [8.406, 2.888, 19.864], [8.161, 6.459, 19.866], [5.177, 1.144, 23.944], [5.512, 8.025, 18.472], [4.034, 6.389, 23.519], [4.143, 4.752, 19.796], [2.506, 1.192, 14.828], [2.869, 6.426, 19.803], [6.347, 1.71, 13.024], [1.681, 4.601, 20.329], [1.842, 9.881, 18.237], [1.373, 4.644, 22.417], [6.933, 4.528, 20.322], [2.739, 8.142, 23.888], [9.458, 1.059, 20.133], [3.978, 6.767, 17.947], [9.286, 9.889, 23.52], [7.988, 1.144, 23.899], [10.971, 8.269, 18.098], [9.267, 7.505, 17.009], [5.179, 4.635, 23.939], [1.372, 8.143, 22.413], [6.62, 8.141, 22.42], [2.472, 9.774, 15.268], [6.889, 1.222, 20.306], [9.394, 4.842, 19.711], [9.803, 2.685, 18.39], [0.875, 1.688, 16.261], [4.159, 8.036, 20.1], [1.986, 8.364, 14.164], [1.69, 1.131, 20.212], [9.813, 10.022, 18.102], [4.698, 9.935, 18.456], [6.933, 4.959, 13.525], [5.502, 1.022, 19.042], [6.469, 8.343, 16.698], [8.939, 8.77, 11.952], [8.67, 2.25, 15.634], [3.531, 2.705, 15.537], [7.941, 7.712, 15.77], [10.238, 4.574, 16.71], [2.341, 4.485, 12.86], [2.782, 6.562, 16.378], [7.465, 1.78, 16.83], [10.288, 3.129, 15.671], [8.424, 9.023, 14.524], [1.076, 6.636, 13.803], [1.607, 8.165, 20.177], [8.722, 5.878, 8.676], [8.123, 3.73, 13.009], [7.239, 3.089, 18.174], [6.449, 5.871, 12.058], [2.834, 8.549, 12.458], [7.962, 2.005, 12.388]]}, "run_times": ["melt and quench of 2 cells with the learned potential PET-MAD, 64 runs (169 atoms): 2,472 to 5,498 s each on 4 vCPUs (AMD EPYC, Intel Xeon).", "r²SCAN relaxation, 127 runs (169 atoms): 113 to 826 s each on 16 vCPUs (AMD EPYC, Intel Xeon).", "HSE06 single point, 4 runs (169 atoms): 507 to 950 s each on 16 vCPUs (AMD EPYC, Intel Xeon)."]}